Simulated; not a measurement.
{"formula": "Ge4Se3S", "space_group": "P-1", "property": "vacancy", "of": {"defect": "Se vacancy", "site": ["Se", "2i", 0.2975, 0.8065, 0.8499], "charge": 0}, "method": {"name": "r²SCAN+rVV10 supercell, relaxed in a fixed cell", "program": "dft", "known_error": "In 25 pure metals the vacancy's energy was 0.3 eV from the measured one on average and up to 1.1 eV off, and five vacancies other than O's in compounds with a gap were 0.2 to 1.1 eV too low; no alloy or metallic compound was checked, and of magnetic compounds only two oxides, whose O vacancies were 0.3 and 0.9 eV too high."}, "notes": ["It is in a supercell of 64 atoms that repeats every 11.8 Å.", "In the compound the chemical potential of Se is at most its element's, and wherever it is lower, the vacancy costs less by as much.", "Only the neutral defect was calculated, though in a crystal with a gap a charged one may cost less.", "An element's sites are numbered in the order in which the structure lists them.", "The remaining notes are on the crystal's structure and ground state.", "The gap in r²SCAN+rVV10 is typically 20 to 30% too narrow, by our tests."], "values": {"formation_energy_with_its_atom_put_in_its_element_eV": 2.4, "the_same_with_no_atom_moved_eV": 2.86, "element_as": "trigonal Se (space group P3_121)", "change_of_net_moment_muB": 0.0}, "structure": {"cell": {"a": 5.877, "b": 5.877, "c": 11.481, "alpha": 101.78, "beta": 102.24, "gamma": 100.62}, "sites": [["Ge", "2i", 0.1279, 0.2457, 0.1247], ["Ge", "2i", 0.2415, 0.6162, 0.6207], ["Ge", "2i", 0.244, 0.8698, 0.3799], ["Ge", "2i", 0.3624, 0.255, 0.8678], ["Se", "2i", 0.2074, 0.6968, 0.1511], ["Se", "2i", 0.2975, 0.8065, 0.8499], ["Se", "2i", 0.3034, 0.2988, 0.3547], ["S", "2i", 0.1889, 0.2113, 0.6501]], "relaxed_in": "r²SCAN+rVV10", "starting_structure": "an ordered model of a disordered alloy, made by putting other elements into a structure from the Materials Project or the Crystallography Open Database and relaxing it with the learned potential PET-OMat"}, "ground_state": {"method": "r²SCAN+rVV10", "program": "dft", "energy_above_hull_meV_per_atom": 31, "magnetic_order": "none"}, "notes_on_the_results": {"notes": ["Of the sites that DFT relaxed, the cheapest is Se2.", "Relaxing moves the nearest atoms: 3 Ge by 0.26 to 0.52 Å inwards. The distances that shorten by 0.4 Å or more, to under 3.6 Å, are 1 Ge–Ge from 3.75 to 2.99 Å and 2 Ge–Ge from 4.05 to 3.29 Å.", "The crystal's gap in r²SCAN+rVV10 is 1.11 eV, and the vacancy leaves no level deep in it, and no free electrons or holes. Its filled levels lie in the valence band or near it, so any electrons that it frees lie that low, which doesn't rule out a deep donor.", "A learned potential (PET-OMat) gave DFT its first guesses. It also pushed the atoms around this vacancy to look for other minima, and found two low ones. None of those led DFT to a clearly lower form. From the undistorted crystal, DFT reached the same energy. Also relaxed: Se1, 0.02 eV higher (its largest move is Ge's 0.55 Å and its shortest new contact is Ge–Ge at 3.00 Å); Se3 from its first guess, 0.05 eV higher (its largest move is Ge's 0.49 Å and its shortest new contact is Ge–Ge at 3.23 Å); Se3 from a pushed guess, 0.19 eV higher (its largest move is Se's 1.32 Å and its shortest new contact is Ge–Se at 2.59 Å); Se2 from a pushed guess, 0.19 eV higher."]}, "run_times": {"this_property": ["The learned potential PET-OMat, relaxations of a supercell with a vacancy (63 atoms, 3 defect positions): 57 s on 16 vCPUs (Intel Xeon).", "r²SCAN+rVV10 relaxation in a fixed cell, 11 runs (4 k-points): from 42 s (63 atoms, 6 steps) to 4.5 min (63 atoms, 15 steps) on 16 vCPUs, summing to 16 min.", "r²SCAN+rVV10 single point, 27 runs: from 8 s (16 atoms, 48 k-points) to 58 s (63 atoms, 4 k-points, spin-polarised) on 16 vCPUs, summing to 18 min.", "r²SCAN+rVV10 single point (16 atoms, 16 k-points): 11 s on 4 vCPUs (Intel Xeon 6975P-C).", "Together these used 9.4 vCPU-hours.", "Its runs, timed or not, include those on the perfect crystal, but not any shared ones behind its element's energy."]}}